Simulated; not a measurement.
{"material": "amorphous Si₂₁Sb₁₃Te₆₆", "nominal_atomic_percent": {"Sb": 13.0, "Si": 21.0, "Te": 66.0}, "how_its_cells_were_made": "A learned potential (a NEP) cooled 6 melts of about 100 atoms (starting temperature 1200 K) at 0.7 K/ps, under 0.3 GPa, and another, PET-MAD, annealed them. VASP, in r²SCAN+rVV10 without spin, then relaxed each glass's atoms and volume at 0 K. The melts were cooled under a load, which was chosen to bring six trial glasses near their measured densities. So fast a quench leaves more disorder than a real glass has, and the composition may really crystallise or unmix.", "cell": "Number 6 of 6. One cell's values scatter about the glass's.", "atoms_in_the_cell": {"Sb": 14, "Si": 21, "Te": 67}, "structure": {"method": "A learned potential's quench, last relaxed in r²SCAN+rVV10 by our DFT code.", "cubic_cell_side_angstrom": 15.313, "positions_angstrom": {"Sb": [[9.44, 1.77, 4.1], [0.87, 8.51, 0.19], [9.26, 2.32, 15.07], [8.74, 0.71, 7.86], [5.59, 2.99, 11.61], [4.18, 12.83, 7.9], [5.46, 13.63, 4.08], [1.24, 12.55, 0.05], [14.32, 9.41, 6.99], [5.98, 2.21, 1.96], [0.38, 3.42, 12.59], [2.86, 8.14, 12.18], [5.11, 7.85, 1.48], [2.95, 1.85, 4.72]], "Si": [[8.54, 9.62, 2.25], [6.04, 6.67, 10.18], [14.6, 1.33, 6.1], [15.19, 5.15, 5.85], [14.69, 12.87, 5.17], [8.2, 11.73, 11.67], [9.65, 3.74, 11.7], [14.65, 4.26, 3.73], [13.3, 13.49, 1.64], [11.52, 7.94, 4.38], [2.25, 7.3, 8.46], [13.17, 3.74, 13.54], [10.22, 12.42, 15.12], [3.18, 4.92, 2.55], [1.28, 0.04, 12.46], [9.91, 12.42, 8.43], [10.47, 10.09, 7.86], [3.05, 14.6, 11.12], [8.39, 7.19, 10.04], [14.7, 6.94, 12.66], [6.71, 9.73, 3.77]], "Te": [[7.49, 8.82, 0.13], [4.37, 1.05, 9.89], [15.06, 9.38, 12.71], [9.85, 5.17, 9.6], [0.88, 3.1, 7.04], [8.13, 1.76, 11.24], [12.45, 6.21, 13.5], [1.79, 13.55, 9.2], [1.77, 6.88, 5.98], [11.53, 14.58, 0.19], [8.25, 13.24, 13.71], [12.79, 2.88, 0.52], [3.57, 11.4, 5.41], [0.18, 14.7, 1.52], [0.81, 11.11, 4.12], [4.54, 12.96, 12.38], [11.94, 10.78, 14.18], [2.12, 5.28, 9.99], [3.32, 9.6, 14.55], [8.76, 3.78, 2.18], [11.11, 2.26, 7.76], [6.72, 11.3, 5.76], [7.75, 15.17, 2.88], [13.42, 5.61, 2.0], [8.91, 4.86, 13.84], [1.05, 9.44, 8.99], [13.08, 0.33, 7.83], [7.59, 12.8, 9.46], [1.95, 1.66, 14.22], [3.75, 0.25, 2.39], [1.31, 3.12, 2.54], [5.27, 6.56, 12.58], [4.55, 4.22, 4.58], [14.69, 5.76, 10.42], [9.47, 11.94, 2.16], [13.41, 10.97, 1.26], [6.22, 7.31, 4.15], [3.82, 13.82, 14.99], [6.76, 9.63, 11.9], [5.1, 15.17, 6.45], [13.25, 2.2, 4.17], [15.18, 1.3, 10.8], [6.54, 1.34, 14.65], [2.15, 7.22, 2.63], [0.95, 14.83, 5.59], [4.77, 10.58, 2.35], [13.88, 12.17, 7.45], [12.58, 13.66, 4.05], [4.58, 4.53, 0.54], [10.53, 10.82, 11.28], [12.4, 9.03, 9.08], [7.71, 2.7, 6.07], [1.33, 6.05, 14.1], [4.67, 8.27, 8.64], [4.09, 10.5, 10.7], [10.94, 10.23, 5.35], [13.96, 7.89, 3.77], [15.28, 13.25, 12.96], [10.17, 7.7, 2.27], [11.45, 13.3, 10.23], [11.8, 2.41, 11.85], [10.95, 5.81, 5.62], [8.39, 8.62, 7.94], [9.22, 8.07, 12.25], [9.65, 13.8, 6.3], [13.16, 5.76, 7.24], [5.45, 4.45, 9.1]]}}, "density": {"method": "The volume that VASP's r²SCAN+rVV10 gave after the learned potential's quench.", "known_error": "It was about 4% under the measured density in 32 chalcogenide glasses and films.", "g_per_cm3": 5.01}, "thermal_conductivity": {"method": "Calculated by the harmonic theory of Allen and Feldman, in r²SCAN+rVV10 without spin, by our plane-wave PAW DFT code. That relaxed the cell's atoms again at its volume, to 0.003 eV/Å, and found its force constants by perturbation theory, at 300 eV and Γ. They were interpolated to 4×4×4 wavevectors, with the long-ranged forces of the Born charges. A mode's diffusivity sums its couplings to the others by the heat flux, and we gave that sum's delta function a Gaussian's standard deviation of 0.3 meV, which is four spacings of the lower half of the modes. The modes have Bose–Einstein statistics, and the structure is frozen at every temperature. Anharmonicity, the long free paths of sound waves, any electrons' heat and a film's interfaces are left out.", "known_error": "It usually reads low, and it failed its check on changes. For about 35 chalcogenide glasses and films at room temperature, it gave a median of about 0.75 of the measured value, and 0.6 to 1.15 for eight in ten. Most bulk selenides read about 0.7, as did Ge₂Sb₂Te₅, the best-measured film, while one laboratory's films and two Te-rich glasses mostly read high. It followed the changes among bulk Ge–Ga–Se glasses, but among like tellurides it did worse than assuming none. Other temperatures are unchecked, and many such glasses soften or crystallise below 600 K.", "at_300_k_w_per_m_k": 0.127, "along_x_y_and_z_at_300_k_w_per_m_k": [0.132, 0.123, 0.126], "by_temperature_w_per_m_k": {"100 K": 0.117, "150 K": 0.123, "200 K": 0.125, "250 K": 0.126, "300 K": 0.127, "400 K": 0.128, "500 K": 0.128, "600 K": 0.128}}, "dielectric_response": {"method": "Perturbation theory in r²SCAN+rVV10 by our DFT code, on one shifted k-point, with the ions' part from the harmonic modes at Γ. One soft mode can dominate that part in a cell.", "known_error": "These weren't checked against measurements, and defect levels in a quenched cell's gap can inflate them. In 99 chalcogenide cells the electronic constant was a median 6% above that of a method in VASP, and the static one 9%. In this cell, the program warned that the k-points may be too few for this response.", "electronic_dielectric_constant": 13.2, "static_dielectric_constant": 26.3, "mean_born_charges_e": {"Sb": 3.0, "Si": 1.94, "Te": -1.24}}, "run_times": ["r²SCAN+rVV10 relaxation, perturbation theory with a field and Allen–Feldman sums in our DFT code (102 atoms): 3,634 s on 16 vCPUs (AMD EPYC)."]}